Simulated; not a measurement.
{"title": "Diffusion of Hf through NiAl, by Al vacancies", "series": ["Guests in NiAl, on the Al site", "Hf in intermetallic compounds, on a host atom's site"], "method": "Plane-wave PAW DFT in our DFT code, in a neutral periodic cell of the ideal crystal, of fixed size, at 0 K, with no zero-point energy or spin–orbit coupling. The learned potential PET-OMat-S 1.0 proposed starting structures, and gives none of the values. r²SCAN relaxed them with quicker settings: a 2×2×2 k-mesh, a smearing of 0.2 eV, coarser grids, larger cores for a host's late metals, and plane waves that fade out around 390 eV. r²SCAN's energies are single points at those structures, on a 6×6×6 mesh (interpolated from a coarser one) with that cutoff at 510 eV and a search for lower electronic and magnetic states, and are extrapolated from a smearing of 0.1 eV to none. PBEsol, RPBE and optB86b-vdW gave single points on the coarse mesh, with spin only where r²SCAN has moments and with those structures stretched to each one's own lattice, and take r²SCAN's correction for the mesh.", "search": "The potential found 10 forms and tried 60 paths between them. r²SCAN then made 16 relaxations, screened the saddles that could matter by single points, and made 3 climbing-image elastic bands, from bent starts. No saddle's vibrations were calculated. The search allows one vacancy, within 5.2 Å of the guest, and at most one host atom on a wrong site, so it leaves out clusters of vacancies. This is diffusion through the perfect lattice, while in a real film grain boundaries are often much faster.", "definitions": "The migration barrier is the highest saddle of the lowest path found on which the guest can travel without end, over the defect's lowest form. The pair has to travel as a whole, so the vacancy must also get round the guest, or leave it and come back. A binding energy is positive where the two attract. The activation energies are the highest saddle over the lone guest on its site, with and without the cost of making the vacancy, and hold at low temperature while few guests are paired. But where a vacancy costs less than the binding energy, most guests on these sites are paired in equilibrium, so the one with equilibrium vacancies counts from the pair, and equals the migration barrier. Clusters aren't allowed for. A guest that prefers another sort of site has to pay that difference too. A removed host atom goes to a reservoir at either of two limits. Each is where the host meets that pure element (face-centred cubic Ni; face-centred cubic Al) or, if that comes first, where the other element's vacancies cost nothing. Each method has its own limits, which are named as in r²SCAN. These are outer bounds, which ignore antisites, the host's other compounds and any that the guest would form. A relaxation volume is by how much the defect would swell a free crystal, and directions are on the conventional cell's three axes.", "known_errors": "Against measurements, the main method's activation energies with equilibrium vacancies, taken at a pure element's chemical potential or midway between the two and not at these records' narrower limits, were 51% off on average (2.25 eV, and at worst 101% too high, for Mo in MoSi₂) for 10 cases in TiC, ZrC, NbC, NiAl, MoSi₂, TiSi₂, CoSi₂ and TiN, and 9 were too high. That misses our mark for the values. The other functionals erred alike. The cell's size and the search's limits explain a part. The rest, which wasn't tested, is probably that real samples are off stoichiometry, and diffuse by clusters of defects or along boundaries. So diffusion in a real film may be many decades faster. The barrier wasn't checked apart from the other terms. In tests, a final mesh 1.6 times as dense moved 9 barriers by 0.01 eV on average (0.4% of their size, and 0.03 eV at most), and 21 vacancies' formation energies by 0.03 eV on average (1.4% of their size, and 0.13 eV at most). Cells of twice the size moved 14 barriers by 0.09 eV on average (3.0% of their size, and 0.39 eV at most), and 12 vacancies' formation energies by 0.07 eV on average (2.3% of their size, and 0.29 eV at most). VASP in our DFT code's place moved 7 barriers by 0.01 eV on average (0.3% of their size, and 0.02 eV at most), and 4 vacancies' formation energies by 0.01 eV on average (0.3% of their size, and 0.02 eV at most). The search can miss a lower path or form. Of 53 routes that a test searched again, twice as hard and with other potentials, 4 ended with a saddle or a resting form over 0.1 eV lower, and 2 with one that much higher, by up to 23% of the barrier. Binding energies are less sure in proportion. The denser mesh moved 7 of them by 0.03 eV on average (9% of their size, and 0.06 eV at most), and the larger cells moved 10 by 0.04 eV (10%, and 0.14 eV at most).", "doubts": ["Some of these results are doubtful; see the notes after them."], "host": {"name": "NiAl", "structure": "CsCl type", "space_group": "Pm-3m (221)", "r²SCAN lattice constants, Å": [2.864, 2.864, 2.864], "r²SCAN bulk modulus, GPa": 176, "supercell": "108 sites, at least 12.15 Å from their images", "formation energy, eV per atom": {"r²SCAN": -0.67, "PBEsol": -0.67, "RPBE": -0.64, "optB86b-vdW": -0.66}, "r²SCAN mean Bader charges, e": {"Ni": -1.94, "Al": 1.94}, "r²SCAN chemical potentials, in eV from the pure elements'": {"Ni-rich": {"Ni": 0.0, "Al": -1.35}, "Al-rich (where Ni vacancies cost nothing)": {"Ni": -1.06, "Al": -0.29}}}, "values": {"migration barrier, eV": {"r²SCAN": 2.25, "PBEsol": 2.14, "RPBE": 1.87, "optB86b-vdW": 1.95}, "vacancy's formation energy, eV": {"against pure Al": {"r²SCAN": 2.3, "PBEsol": 2.22, "RPBE": 2.09, "optB86b-vdW": 2.13}, "Ni-rich": {"r²SCAN": 0.96, "PBEsol": 0.88, "RPBE": 0.81, "optB86b-vdW": 0.82}, "Al-rich (where Ni vacancies cost nothing)": {"r²SCAN": 2.01, "PBEsol": 2.0, "RPBE": 1.86, "optB86b-vdW": 1.88}}, "activation energy with equilibrium vacancies, eV": {"Ni-rich": {"r²SCAN": 2.74, "PBEsol": 2.59, "RPBE": 2.28, "optB86b-vdW": 2.35}, "Al-rich (where Ni vacancies cost nothing)": {"r²SCAN": 3.8, "PBEsol": 3.71, "RPBE": 3.32, "optB86b-vdW": 3.41}}, "the lone vacancy": "It rebuilds itself, which gains 0.47 eV in r²SCAN with the quicker settings. Empty or shared site: Ni. An atom of Ni stands on a site of Al.", "binding energy of the lowest pair, eV": {"r²SCAN": 0.46, "PBEsol": 0.43, "RPBE": 0.41, "optB86b-vdW": 0.42}, "activation energy at a fixed concentration of vacancies, eV": {"r²SCAN": 1.79, "PBEsol": 1.71, "RPBE": 1.46, "optB86b-vdW": 1.53}, "the path's highest hop that moves the guest": {"in which": "the guest moves 2.44 Å", "its top over the lowest pair, eV": {"r²SCAN": 1.42, "PBEsol": 1.42, "RPBE": 1.23, "optB86b-vdW": 1.32}}, "directions": "That barrier is for travel in all three dimensions.", "agreement": "r²SCAN, PBEsol, RPBE and optB86b-vdW put the migration barrier from 1.87 to 2.25 eV, a spread of 17% of r²SCAN's value."}, "rates": {"about": "Each is log₁₀ of a rate in s⁻¹, as ν exp(−E/kT) with that functional's energy. ν is 5.7 THz, the frequency in a sine-shaped well of the limiting hop's r²SCAN height, length and mass. That leaves out the entropy and the number of equivalent hops, which can add two or more decades, and an error of 0.1 eV is 0.75 decades at 400 °C.", "one pair's passages over the highest saddle": {"100 °C": {"r²SCAN": -17.6, "PBEsol": -16.2, "RPBE": -12.5, "optB86b-vdW": -13.6}, "400 °C": {"r²SCAN": -4.1, "PBEsol": -3.3, "RPBE": -1.2, "optB86b-vdW": -1.8}, "800 °C": {"r²SCAN": 2.2, "PBEsol": 2.7, "RPBE": 4.0, "optB86b-vdW": 3.6}}}, "the lowest form, in r²SCAN": {"form": "The guest is on a site of Al, 0.3 Å from its centre. Empty or shared site: Ni (2.2 Å from the guest). An atom of Ni (2.6 Å from the guest) stands on a site of Al.", "guest's nearest atoms' distances, Å": {"Ni": [2.51, 2.51, 2.55, 2.56, 2.6, 2.65, 2.65, 2.69], "Al": [2.88, 2.88, 2.98, 2.98, 3.12]}, "guest's Bader charge, e": 1.55, "guest's Bader volume, Å³": 12.8, "guest's moment, μB": 0.0, "relaxation volume, Å³": 1.3, "atoms around the guest (x y z from it, Å)": "Ni -1.48 1.65 1.17; Ni 1.64 -1.48 1.17; Ni 1.60 1.60 1.19; Ni 0.06 0.06 2.56; Ni -1.37 -1.37 -1.74; Ni 1.51 -1.37 -1.69; Ni -1.37 1.51 -1.69; Ni 1.49 1.49 -1.66; Al -2.86 0.09 -0.29; Al 0.09 -2.87 -0.29; Al 2.97 0.07 -0.27; Al 0.07 2.97 -0.27; Al 0.08 0.08 -3.12"}, "the highest saddle, in r²SCAN": {"on a hop in which": "an atom of Al moves 2.81 Å", "that atom's nearest atoms' distances, Å": {"Ni": [2.28, 2.28, 2.29, 2.3]}, "guest's nearest atoms' distances, Å": {"Ni": [2.51, 2.52, 2.55, 2.55, 2.58, 2.59, 2.6, 2.6], "Al": [2.87, 2.92, 2.95, 2.95, 2.99, 3.05]}, "guest's Bader charge, e": 1.52, "guest's Bader volume, Å³": 12.3, "guest's moment, μB": 0.0, "relaxation volume, Å³": 8.8, "atoms around the guest (x y z from it, Å)": "Ni -1.49 -1.50 1.36; Ni -1.49 1.50 1.36; Ni 1.47 -1.71 1.18; Ni 1.47 1.71 1.20; Ni 1.44 1.47 -1.55; Ni 1.45 -1.47 -1.56; Ni -1.49 -1.44 -1.57; Ni -1.49 1.44 -1.57; Al 2.87 0.00 -0.05; Al -2.92 0.00 -0.10; Al -0.06 2.94 -0.14; Al -0.06 -2.94 -0.15; Al -0.01 0.00 -2.99; Al 1.36 -0.01 2.72"}, "path": {"about": "Energies here are r²SCAN's with the quicker settings, over form A, which is the lowest with the final ones. These hops can be repeated without end, and each round advances the guest by 1.65 Å along [1 -1 1] on average.", "forms": {"A": {"energy, eV": 0.0, "form": "The guest is on a site of Al, 0.3 Å from its centre. Empty or shared site: Ni (2.2 Å from the guest). An atom of Ni (2.6 Å from the guest) stands on a site of Al."}, "B": {"energy, eV": 0.79, "form": "The guest is on a site of Al, 0.21 Å from its centre. Empty site: Al (2.6 Å from the guest)."}, "C": {"energy, eV": 0.89, "form": "The guest is on a site of Al, 0.03 Å from its centre. Empty site: Al (4.0 Å from the guest)."}}, "hops": [{"from": "A", "to": "B", "in which": "an atom of Ni moves 2.56 Å", "top, eV": 1.55}, {"from": "B", "to": "C", "in which": "an atom of Al moves 2.81 Å", "top, eV": 2.24}, {"from": "C", "to": "B", "in which": "an atom of Al moves 2.81 Å", "top, eV": 2.24}, {"from": "B", "to": "B", "in which": "the guest moves 2.44 Å", "top, eV": 1.42}, {"from": "B", "to": "A", "in which": "an atom of Ni moves 2.56 Å", "top, eV": 1.55}]}, "notes_on_the_results": {"doubts": ["A host atom's hop limits the path, and atoms can take wrong sites well under its top. Cycles with two host atoms on wrong sites weren't tried, so the barrier is an upper bound."]}, "run_times": ["r²SCAN relaxation of the perfect supercell, in our DFT code (108 atoms): 32 s on 16 vCPUs (AMD EPYC).", "r²SCAN single points at the full cutoff, on the fine mesh with a search for lower electronic states, and on the coarse mesh, in our DFT code, 6 runs (107 to 108 atoms): 1,017 to 4,335 s each on 16 vCPUs (AMD EPYC, Intel Xeon).", "single points in PBEsol, RPBE, optB86b-vdW, in our DFT code, 4 runs (107 to 108 atoms): 93 to 489 s each on 8 vCPUs (AMD EPYC, Intel Xeon).", "relaxations of a reference crystal or molecule in each functional, in our DFT code, 8 runs (1 to 2 atoms): 6 to 23 s each on 8 vCPUs (AMD EPYC, Intel Xeon).", "a search for forms and paths with the learned potential PET-OMat-S 1.0, which only proposes structures (107 atoms): 610 s on 8 vCPUs (AMD EPYC).", "a stretch of the search for the lowest path, which is many r²SCAN relaxations and elastic bands, in our DFT code (107 atoms): 799 s on 16 vCPUs (AMD EPYC).", "a search for single sites' forms with the learned potential PET-OMat-S 1.0, which only proposes structures, 2 runs (107 to 108 atoms): 60 to 195 s each on 4 vCPUs (AMD EPYC).", "r²SCAN relaxations of one site, in our DFT code, 2 runs (107 to 108 atoms): 53 to 54 s each on 8 vCPUs (AMD EPYC)."]}